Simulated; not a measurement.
{"formula": "Li3Y2TiS6", "space_group": "C2/m", "property": "Bader charges", "method": {"name": "r²SCAN, with Bader's analysis of the density", "program": "our DFT code", "known_error": "In our tests on over 100 crystals, our DFT code's and VASP's mean charges of an element differed by 0.01 e in the median, and by about 0.3 e at most, in perchlorates, where our DFT code's match a calculation with all the electrons."}, "notes": ["A Bader charge is not an oxidation state: in a salt it's usually smaller, and in an alloy it also counts how the atoms share the space.", "Our own script averages the atoms' charges, and gives any maximum of the density on a bond between two like atoms of a non-metal or metalloid to those atoms.", "The remaining notes are on the crystal's structure and ground state.", "r²SCAN can choose the wrong magnetic order, or give one to a crystal that really has none."], "caution": "The crystal's structure or ground state is in some doubt; see the notes after the results.", "values": {"mean_charges_e": {"Li": 0.91, "Y": 2.01, "Ti": 1.74, "S": -1.41}, "mean_basin_volumes_Å3": {"Li": 3.8, "Y": 13.9, "Ti": 10.2, "S": 30.1}}, "structure": {"cell": {"a": 6.599, "b": 11.376, "c": 6.495, "beta": 109.22}, "sites": [["Li", "2a", 0, 0, 0], ["Li", "4g", 0, 0.3399, 0], ["Y", "4h", 0, 0.17, 0.5], ["Ti", "2d", 0, 0.5, 0.5], ["S", "4i", 0.2687, 0, 0.7372], ["S", "8j", 0.2417, 0.3429, 0.7483]], "relaxed_in": "r²SCAN", "starting_structure": "a calculated one from the Alexandria database"}, "ground_state": {"method": "r²SCAN", "program": "our DFT code", "energy_above_hull_meV_per_atom": 34, "magnetic_order": "antiferromagnetic"}, "notes_on_the_results": {"notes": ["The remaining notes are on the crystal's structure and ground state.", "Without a U, the gap in r²SCAN of a compound with moments on an open d shell can be several times too narrow."]}, "run_times": {"this_property": ["Our DFT code, r²SCAN single point with Bader charges (24 atoms, 96 k-points, spin-polarised): 20 s on 16 vCPUs (AMD EPYC)."]}}